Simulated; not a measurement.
{"formula": "BaCO3", "space_group": "R3m", "property": "phonon spectrum", "method": {"name": "harmonic phonons by finite displacements in r²SCAN", "program": "The DFT code for the forces and phonopy 4.13 for the interpolation, with our own scripts for the force constants and sums", "known_error": "In our tests of r²SCAN on insulators without moments, the highest optical frequency at Γ, without any longitudinal shift, was typically 1.3% from the measured one (91 crystals) and the entropy at 298 K 1.2% (62), with nine in ten within about 6 and 4%, but one soft polar mode was 30% too low."}, "notes": ["The force constants are from frozen waves at 13 distinct wavevectors, on a superlattice that is at least 17 Å across.", "The LO–TO splitting is from Born charges and ε∞ found by perturbation theory with r²SCAN.", "The optical frequencies at Γ are without the shift of the longitudinal modes.", "The sums over the modes are given whether or not the crystal survives to each temperature, and leave out anharmonicity and thermal expansion.", "An instability between the calculated wavevectors could be missed, as could a weak one to a uniform strain.", "The Debye temperature is that of a Debye spectrum with the same mean frequency, and can lie far from the usual one, which rests on the sound waves.", "The dispersion's lines are in the reciprocal axes of the conventional cell, and run from Γ up to the wave that doubles the primitive cell. A point with * is interpolated, which is least sure for the lowest branches, and can make a real mode imaginary. At ζ = 0 the longitudinal modes have their shift for that direction.", "Wavevectors q are in the reciprocal axes of the conventional cell.", "The remaining notes are on the crystal's structure and ground state.", "A real form can lie above another if it is made at high pressure or temperature. DFT can also misrank two forms, as r²SCAN puts rutile above anatase, and hcp Co above bcc.", "The gap in r²SCAN is typically 20 to 30% too narrow, by our tests."], "structure": {"cell": {"a": 5.359, "c": 9.034}, "sites": [["Ba", "3a", 0, 0, 0], ["C", "3a", 0, 0, 0.4413], ["O", "9b", 0.1388, 0.8612, 0.4384]], "relaxed_in": "r²SCAN", "starting_structure": "a calculated one from the Materials Project"}, "values": {"has_imaginary_modes": false, "highest_frequency_cm-1": 1525, "optical_frequencies_at_gamma_cm-1": [151, 162, 162, 172, 198, 198, 692, 692, 860, 1076, 1412, 1412], "highest_longitudinal_frequency_at_gamma_cm-1": 1525, "frequencies_at_zone_boundary_cm-1": {"q = (1/2, 0, 1/2)": [60, 79, 130, 148, 156, 179, 190, 196, 233, 692, 698, 860, 1074, 1406, 1503], "q = (0, 1/2, 1)": [63, 81, 115, 137, 162, 163, 182, 192, 220, 694, 704, 860, 1074, 1437, 1440], "q = (0, 0, 3/2)": [92, 92, 127, 142, 142, 156, 156, 164, 211, 692, 692, 862, 1078, 1443, 1443]}, "dispersion_cm-1": {"(ζ, 0, 0)": {"ζ = 0": [0, 0, 0, 151, 162, 172, 189, 198, 265, 692, 696, 860, 1077, 1412, 1525], "ζ = 3/8*": [55, 69, 115, 143, 158, 180, 184, 196, 239, 693, 699, 860, 1075, 1412, 1507], "ζ = 3/4": [74, 85, 115, 144, 151, 174, 174, 179, 223, 692, 697, 862, 1076, 1424, 1459], "ζ = 9/8*": [72, 75, 109, 148, 155, 162, 169, 174, 222, 693, 694, 862, 1077, 1434, 1438], "ζ = 3/2": [63, 81, 115, 137, 162, 163, 182, 192, 220, 694, 704, 860, 1074, 1437, 1440]}, "(ζ, ζ, 0)": {"ζ = 0": [0, 0, 0, 151, 162, 172, 189, 198, 265, 692, 696, 860, 1077, 1412, 1525], "ζ = 1/6*": [42, 58, 98, 144, 164, 178, 184, 197, 247, 693, 698, 860, 1076, 1413, 1513], "ζ = 1/4": [61, 75, 124, 140, 168, 176, 184, 192, 232, 694, 699, 860, 1074, 1414, 1499], "ζ = 1/3*": [69, 90, 124, 137, 166, 174, 185, 187, 223, 695, 700, 860, 1074, 1420, 1480], "ζ = 1/2": [63, 81, 115, 137, 162, 163, 182, 192, 220, 694, 704, 860, 1074, 1437, 1440]}, "(0, 0, ζ)": {"ζ = 0": [0, 0, 0, 162, 162, 172, 198, 198, 248, 692, 692, 867, 1077, 1412, 1412], "ζ = 3/8*": [30, 30, 45, 161, 161, 171, 193, 193, 244, 692, 692, 866, 1077, 1416, 1416], "ζ = 3/4": [58, 58, 82, 156, 156, 168, 179, 179, 233, 692, 692, 864, 1077, 1427, 1427], "ζ = 9/8*": [82, 82, 113, 147, 147, 163, 163, 165, 218, 692, 692, 862, 1078, 1438, 1438], "ζ = 3/2": [92, 92, 127, 142, 142, 156, 156, 164, 211, 692, 692, 862, 1078, 1443, 1443]}}, "density_of_states": {"bin_width_cm-1": 100, "percent_of_modes": [14, 39, 7, 0, 0, 0, 11, 2, 7, 0, 7, 0, 0, 0, 13, 1]}, "mean_frequency_cm-1": 503, "mean_frequency_by_element_cm-1": {"Ba": 101, "C": 996, "O": 473}, "debye_temperature_of_the_mean_frequency_K": 965, "widest_gap_cm-1": 426, "branch_groups": [{"branches": 3, "range_cm-1": [0, 130], "kinetic_energy_percent": {"Ba": 82, "O": 16}}, {"branches": 5, "range_cm-1": [137, 199], "kinetic_energy_percent": {"O": 83}}, {"branches": 1, "range_cm-1": [211, 265], "kinetic_energy_percent": {"O": 80, "C": 12}}, {"branches": 2, "range_cm-1": [691, 704], "kinetic_energy_percent": {"O": 93}}, {"branches": 1, "range_cm-1": [860, 867], "kinetic_energy_percent": {"C": 79, "O": 21}}, {"branches": 1, "range_cm-1": [1074, 1078], "kinetic_energy_percent": {"O": 100}}, {"branches": 2, "range_cm-1": [1406, 1525], "kinetic_energy_percent": {"C": 73, "O": 27}}], "zero_point_energy_meV_per_atom": 93.5, "vibrational_free_energy_meV_per_atom": {"50 K": 93, "100 K": 91, "200 K": 78, "298 K": 58, "600 K": -34, "1000 K": -206}, "vibrational_entropy_J_per_K_mol_atoms": {"50 K": 2.4, "100 K": 7.7, "200 K": 16.3, "298 K": 22.4, "600 K": 35.5, "1000 K": 46.9}, "isochoric_heat_capacity_J_per_K_mol_atoms": {"50 K": 4.8, "100 K": 10.3, "200 K": 14.3, "298 K": 16.6, "600 K": 20.9, "1000 K": 23.1}, "isochoric_specific_heat_at_298_K_J_per_g_K": 0.419, "mean_on_site_force_constant_N_per_m": {"Ba": 101, "C": 878, "O": 368}, "rms_displacement_along_one_axis_at_298_K_Å": {"Ba": 0.097, "C": 0.098, "O": 0.122}, "rms_displacement_along_one_axis_at_0_K_Å": {"Ba": 0.038, "C": 0.055, "O": 0.067}, "rms_displacement_by_axis_at_298_K_Å": {"Ba": {"c": 0.11, "perpendicular to c": 0.09}, "C": {"c": 0.11, "perpendicular to c": 0.091}, "O": {"c": 0.153, "perpendicular to c": 0.104}}}, "measured": ["Measured on BaCO3 (Pnma): heat capacity 85.35 J/(mol K) (298 K).", "Measured on BaCO3 (witherite, Pnma): heat capacity 85.4 J/(mol K), or 17.1 J/(K·mol of atoms) (298 K).", "Measured on BaCO3 (witherite, Pnma): heat capacity 85.4 J/(mol K) (298 K).", "Measured on BaCO3 (Pnma): highest zone-centre phonon 1520 cm⁻¹ (unpolarised Raman).", "Measured on BaCO3 (Pnma): standard entropy 112.1 J/(mol K) (298.15 K, evaluated compilation).", "Measured on BaCO3 (Pnma): standard entropy 112.1 J/(mol K) (298 K)."], "ground_state": {"method": "r²SCAN", "program": "dft", "energy_above_hull_meV_per_atom": 21, "magnetic_order": "none"}, "notes_on_the_results": {"notes": ["The zone's boundary is listed only where a wave doubles the cell. The softest mode there has 85% of its kinetic energy on Ba and 15% on O, and moves the atoms mostly along c. Ba moves furthest.", "The remaining notes are on the crystal's structure and ground state.", "The crystal lies 21 meV per atom above another structure of this formula, a measured one (COD 9013804) in space group Pnma."]}, "run_times": {"this_property": ["r²SCAN single point, 31 runs: from 7 s (5 atoms, 256 k-points) to 19 s (10 atoms, 128 k-points) on 4 vCPUs (AMD EPYC), summing to 7.7 min.", "r²SCAN single point, 80 runs (20 atoms, 64 k-points): 8 to 17 s each on 16 vCPUs (AMD EPYC), summing to 15 min.", "r²SCAN DFPT permittivity and Born charges with their ground state (5 atoms, 175 k-points, further k-points of its own for the field's response): 8 s on 4 vCPUs (AMD EPYC).", "phonopy, phonon spectrum and thermal properties from given force constants (5 atoms): 2 s on 4 vCPUs (AMD EPYC).", "phonopy, phonon density of states from given force constants (5 atoms): 2 s on 4 vCPUs (AMD EPYC).", "phonopy, phonon dispersion from given force constants (5 atoms): 1 s on 4 vCPUs (AMD EPYC).", "Together these used 4.4 vCPU-hours."]}}